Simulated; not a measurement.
{"formula": "KPbP", "space_group": "P6_3mc", "property": "Bader charges", "method": {"name": "r²SCAN+rVV10, with Bader's analysis of the density", "program": "our DFT code", "known_error": "In our tests on over 100 crystals, our DFT code's and VASP's mean charges of an element differed by 0.01 e in the median, and by about 0.3 e at most, in perchlorates, where our DFT code's match a calculation with all the electrons."}, "notes": ["A Bader charge is not an oxidation state: in a salt it's usually smaller, and in an alloy it also counts how the atoms share the space.", "Our own script averages the atoms' charges, and gives any maximum of the density on a bond between two like atoms of a non-metal or metalloid to those atoms.", "The values leave out spin–orbit coupling."], "caution": "The crystal's structure or ground state is in some doubt; see the notes after the results.", "structure": {"cell": {"a": 4.14, "c": 12.367}, "sites": [["K", "2b", "1/3", "2/3", 0], ["Pb", "2a", 0, 0, 0.2264], ["P", "2b", "1/3", "2/3", 0.3329]], "relaxed_in": "r²SCAN+rVV10", "starting_structure": "a calculated one, made by putting other elements into a structure from the Materials Project or the Crystallography Open Database and relaxing it with the learned potential PET-OMat"}, "values": {"mean_charges_e": {"K": 0.75, "Pb": 0.28, "P": -1.03}, "mean_basin_volumes_Å3": {"K": 22.6, "Pb": 36.6, "P": 32.5}}, "ground_state": {"method": "r²SCAN+rVV10", "program": "our DFT code", "energy_above_hull_meV_per_atom": 5, "magnetic_order": "none"}, "notes_on_the_results": {"notes": ["The remaining notes are on the crystal's structure and ground state.", "Spin–orbit coupling narrows the gap in r²SCAN+rVV10 little, if at all. In our tests on such compounds of Pb, Bi or Po, that gap was typically 20 to 30% narrower than HSE06's, which may itself be too wide."]}, "run_times": {"this_property": ["Our DFT code, r²SCAN+rVV10 single point with Bader charges (6 atoms, 243 k-points): 18 s on 4 vCPUs (Intel Xeon)."]}}